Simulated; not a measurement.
{"formula": "HgBeS2", "space_group": "Cm", "property": "orbital make-up of the electronic states", "method": {"name": "r²SCAN, with Löwdin's projections of the states", "program": "our DFT code", "known_error": "In our tests on 61 crystals, our DFT code and VASP agreed within 0.05 eV on a centre and 1 point on a share nine times in ten, but another choice of orbitals often changes a share by 10 to 60% of itself, and typically moves a centre by 0.1 eV, or by 0.3 for an early metal's d and 0.7 for a metal's p."}, "notes": ["Our DFT code projects the states on free atoms' orbitals, made orthogonal by Löwdin's method, and our own script averages over energy, so counts and shares are approximate.", "A shell's centre is the mean energy of the middle 80% of its filled states, over all its element's atoms, and its marks are the means around their 10% and 90% points. Its count includes its share of the bonds, so a formally empty shell has one too.", "Energies are from the valence-band top, and states are counted down to −17 eV. A shell may have gaps between its marks, so its centre is a mean and needn't be a level. Weight in a distant band can pull a mark far out, and the centre too.", "The shares of the highest filled and the lowest empty state are means over any states that are degenerate with them. Those within 0.3 eV can differ, since a flatter band nearby can outweigh that state.", "These states are calculated without spin–orbit coupling, which would split Hg 5d.", "The remaining notes are on the crystal's structure and ground state.", "The gap in r²SCAN is typically 20 to 30% too narrow, by our tests."], "caution": "Some of these results are doubtful; see the notes after them.", "values": {"filled_shells": {"Hg 5d": {"electrons_per_atom": 9.9, "centre_eV": -6.63, "lower_mark_eV": -7.1, "upper_mark_eV": -4.8}, "S 3p": {"electrons_per_atom": 4.8, "centre_eV": -2.99, "lower_mark_eV": -6.2, "upper_mark_eV": -0.9}}, "shares_within_0.3_eV_of_the_valence_band_top_percent": {"S 3p": 88, "Hg 5d": 9, "the rest": 3}, "shares_within_0.3_eV_of_the_conduction_band_bottom_percent": {"S 3p": 26, "the rest": 74}, "shares_of_the_highest_filled_state_percent": {"S 3p": 90, "Hg 5d": 9, "the rest": 1}, "shares_of_the_lowest_empty_state_percent": {"S 3p": 20, "the rest": 80}}, "structure": {"cell": {"a": 12.43, "b": 3.705, "c": 6.781, "beta": 98.11}, "sites": [["Hg", "2a", 0, 0, 0], ["Hg", "2a", 0.2387, 0, 0.713], ["Be", "2a", 0.4894, 0, 0.4629], ["Be", "2a", 0.7501, 0, 0.2336], ["S", "2a", 0.2088, 0, 0.075], ["S", "2a", 0.4451, 0, 0.7473], ["S", "2a", 0.66, 0, 0.4761], ["S", "2a", 0.9224, 0, 0.3217]], "relaxed_in": "r²SCAN", "starting_structure": "a calculated one from the Alexandria database"}, "ground_state": {"method": "r²SCAN", "program": "our DFT code", "energy_above_hull_meV_per_atom": 78, "magnetic_order": "none"}, "notes_on_the_results": {"notes": ["The rest of the states lies in shells that aren't named, such as most elements' outer s, or in no orbital, as between the atoms. At the conduction-band bottom it is so large that the named shells are a poor description. Most metals' empty p shells aren't projected on, so their neighbours' counts and shares take in part of that weight."]}, "run_times": {"this_property": ["Our DFT code, r²SCAN single point with density of states (8 atoms, 196 k-points, 2,304-point k-mesh for the density of states): 35 s on 16 vCPUs (AMD EPYC)."]}}